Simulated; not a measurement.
{"kind": "a ferroelectric domain wall's energy and its barrier to moving", "material": "Hf₀.₅Zr₀.₅O₂ (ordered, in planes that alternate along b)", "phase": "the polar orthorhombic phase (Pca2₁), with its long axis a, its polar and spacer layers of oxygen stacked along b, and its polar axis c. Its non-polar parent is taken as the cubic fluorite", "condition": "on its own relaxed lattice", "wall": "180° wall on (110), with the tetragonal pattern kept and the polar layers shifted by half a cell", "domains": "B is A under the operation (a,−b,−c) about a cation's site of the cubic fluorite. The tetragonal pattern is the oxygen columns' alternating shift along a.", "route": "As the wall moves, each oxygen stays within its own tetrahedron of cations.", "method": "Plane-wave PAW DFT at 0 K, with no applied field and no zero-point energy, in our DFT code, whose builds are named with the runs below. The main method is r²SCAN+rVV10, on whose forces the structures were relaxed. The periodic cell has 180 sites and two walls, and is 55 Å long. Its first two vectors are the single domain's, and its third was free. The two domains were joined at a plane and relaxed, from 1 start. The learned potential PET-MAD then relaxed 15 shaken or shifted copies of one wall, and found no other low form that passed our tests. The step is a climbing elastic band of 7 images, on which one wall moves by 3.64 Å to its next like place, everywhere at once. PET-MAD relaxed 6 starting paths, and DFT 2 of them, with steps that the potential proposed. For those starts and steps, a rough term for long-range electric fields was added to the potential. All that was done again in r²SCAN and PBEsol, each from its own relaxed crystal. The values in LDA and HSE06 are single points on the main method's structures, stretched to each one's own lattice, which tend to agree better than separate relaxations would. Our DFT code's energies are on a 4×3×1 k-mesh through Γ, where the relaxations had it shifted, at a cutoff of 540 eV (510 in HSE06). Its search for lower electronic states was on for each of those points, which were closed shells, without spin. A real wall moves far more easily, by small nuclei and with the help of heat.", "numerical_checks": "In a few early wurtzites and PbTiO₃, VASP's wall energies and barriers on the same structures lay within 3% of these. In 19 walls a search three times as wide changed no energy by over 0.1%, and lowered no barrier by over 3.4 mJ/m² (7%). In short cells of 17 wurtzites and PbTiO₃ the RPA's wall energies lay 3 to 14% over r²SCAN's, and its barriers within 9%. In AgI, CuI and CuBr its energies were 25 to 290% higher, and its barriers up to 41%. In nine fluorites its energies lay within 3%, but for the Pbca wall's, which were about 10 mJ/m² (35 to 71%) lower, and its barriers were up to 54% higher. In longer cells GaN's values moved by under 1%, and the energy and barrier of PbTiO₃'s 90° wall by 1.5 and 11%.", "series": ["Domain walls in Hf₀.₅Zr₀.₅O₂ (ordered, in planes that alternate along b), on its own relaxed lattice, changing the wall", "The 180° wall on (110), with the tetragonal pattern kept and the polar layers shifted by half a cell, moving so that each oxygen stays within its own tetrahedron of cations, in crystals of the fluorite family on their own lattices, changing the crystal"], "lab_check": "No measured wall energy, barrier or binding energy was found for HfO₂ or ZrO₂, so these values are unchecked. Of the first twelve 180° walls calculated in Hf₀.₅Zr₀.₅O₂, the main method's lowest is the one that is locally Pbca, which is the one that has been imaged (PMC8814215). That is a weak test, since earlier calculations agree. A preprint's line scans find more La at two of HfO₂'s walls than in the domains (arXiv:2603.15041), and our mark, set beforehand, was that La paired with a vacancy binds by over 0.05 eV at more than half of the walls. It does so at four of the six that were calculated, one of them by only 0.07 eV, and the other two give no binding, since the vacancy hops. That too is weak, as it tests only a sign, and our rule for telling a hop was settled after those runs.", "doubts": ["Some of these results are doubtful; see the notes after them."], "wall_energy_mJ_per_m2": {"r²SCAN+rVV10": 396.1, "r²SCAN": 360.9, "PBEsol": 372.2, "LDA": 409.9, "HSE06": 345.9}, "barrier_to_one_step_mJ_per_m2": {"r²SCAN+rVV10": 27.4, "r²SCAN": 21.4, "PBEsol": 28.3, "LDA": 33.7, "HSE06": 23.6}, "agreement": "The methods agree on the sign of the wall's energy, and span 16% of the largest value. The methods agree on the sign of the barrier, and span 36% of the largest value.", "frame": "The wall lies in the xy plane, with the domain A above it and B below, and a step moves it upwards, so that B grows. From the non-polar parent, A's cations are shifted against its anions towards +x, and B's towards −x, and at a 90° wall both towards +z as well. A row is a line of atoms along x.", "in_r²SCAN+rVV10": {"single_domain": {"lattice_Å": {"a": 5.251, "b": 5.039, "c": 5.063}, "change_of_polarisation_as_the_wall_passes_by_Berry_phases_µC_per_cm2": 108.1}, "expansion_across_the_wall_pm": 8, "offset_of_A's_cation_lattice_from_B's_along_x_and_y_pm": [6, -9], "rows_across_the_wall": {"columns": "element, height above the wall (Å), shift along x (Å) from the middle of its four cations in the cubic parent", "rows": ["O -8.2 0.534", "O -8.2 0.015", "O -6.3 0.003", "O -6.3 0.548", "O -4.5 0.432", "O -4.5 0.002", "O -2.7 0.038", "O -2.7 0.462", "O -0.9 0.139", "O -0.9 0.021", "O 0.9 -0.144", "O 0.9 -0.024", "O 2.7 -0.036", "O 2.7 -0.466", "O 4.6 -0.433", "O 4.6 -0.003", "O 6.4 -0.003", "O 6.4 -0.549", "O 8.2 -0.534", "O 8.2 -0.015"]}, "bonds_and_charges": {"about": "An ion's neighbours are the counter-ions within 1.27 times the mean of its three shortest bonds.", "in_a_domain": {"Hf": {"ions_by_number_of_neighbours": {"7": 2}, "shortest_mean_longest_bond_Å": [2.03, 2.144, 2.23], "least_and_most_Bader_charge": [2.73, 2.73]}, "Zr": {"ions_by_number_of_neighbours": {"7": 2}, "shortest_mean_longest_bond_Å": [2.035, 2.16, 2.26], "least_and_most_Bader_charge": [2.69, 2.69]}, "O": {"least_and_most_Bader_charge": [-1.36, -1.35]}}, "within_2.9_Å_of_the_wall": {"Hf": {"ions_by_number_of_neighbours": {"7": 2, "8": 2}, "shortest_mean_longest_bond_Å": [2.024, 2.183, 2.429], "least_and_most_Bader_charge": [2.73, 2.75]}, "Zr": {"ions_by_number_of_neighbours": {"7": 4}, "shortest_mean_longest_bond_Å": [2.043, 2.176, 2.486], "least_and_most_Bader_charge": [2.69, 2.7]}, "O": {"least_and_most_Bader_charge": [-1.38, -1.32]}}, "the_same_at_the_top_of_the_step": {"Hf": {"ions_by_number_of_neighbours": {"7": 4}, "shortest_mean_longest_bond_Å": [2.011, 2.166, 2.383], "least_and_most_Bader_charge": [2.72, 2.74]}, "Zr": {"ions_by_number_of_neighbours": {"7": 4}, "shortest_mean_longest_bond_Å": [2.039, 2.172, 2.39], "least_and_most_Bader_charge": [2.7, 2.7]}, "O": {"least_and_most_Bader_charge": [-1.39, -1.32]}}}, "step": {"wall's_area_in_the_cell_Å2": 36.8, "images'_energies_meV": [0, 10, 34, 58, 63, 58, 34, 10, 0], "share_of_the_step's_dipole_by_formal_charges": [0.0, 0.11, 0.24, 0.38, 0.51, 0.63, 0.76, 0.88, 1.0], "furthest_move": "O, by 0.67 Å", "order": "The cell's 2 moving rows go together.", "field_that_would_tilt_every_image_below_the_start_to_first_order_MV_per_cm": 1.7}}, "in_r²SCAN": {"lattice_Å": {"a": 5.265, "b": 5.051, "c": 5.078}, "change_of_polarisation_as_the_wall_passes_by_Berry_phases_µC_per_cm2": 104.1}, "in_PBEsol": {"lattice_Å": {"a": 5.242, "b": 5.034, "c": 5.056}, "change_of_polarisation_as_the_wall_passes_by_Berry_phases_µC_per_cm2": 109.1}, "band_edges": {"about": "On the k-mesh, with the potentials lined up in the middles of the domains.", "r²SCAN+rVV10": {"gap_of_a_single_domain_eV": 4.563, "gap_of_the_cell_with_walls_eV": 4.353, "shifts_of_its_valence_and_conduction_edges_eV": [0.14, -0.07]}, "HSE06": {"gap_of_a_single_domain_eV": 5.691, "gap_of_the_cell_with_walls_eV": 5.48, "shifts_of_its_valence_and_conduction_edges_eV": [0.15, -0.06]}}, "structure_in_r²SCAN+rVV10": {"about": "The atoms within 5.5 Å of the plane where the domains were joined, in Å.", "cell": [[5.063, 0.0, 0.0], [0.0, 7.277, 0.0], [0.354, -1.491, 54.697]], "atoms": ["Hf 2.544 5.448 -4.741", "Zr 2.568 1.702 -4.573", "O 1.724 3.470 -5.142", "O 4.261 4.282 -4.424", "O 1.287 7.300 -4.311", "O 3.815 7.091 -4.531", "Hf 0.012 0.272 -2.673", "Zr 0.074 3.803 -2.639", "O 1.341 2.107 -2.656", "O 3.863 1.902 -2.939", "O 1.795 5.017 -2.925", "O 4.301 5.733 -2.232", "Hf 2.541 1.984 -0.903", "Zr 2.650 5.597 -1.010", "O 1.449 -0.024 -1.214", "O 3.908 0.444 -0.771", "O 1.332 3.982 -0.666", "O 3.874 3.569 -1.044", "Hf 0.001 3.839 0.912", "Zr -0.107 0.226 1.014", "O 1.088 5.846 1.226", "O 3.693 5.376 0.776", "O 1.207 1.844 0.671", "O 3.728 2.255 1.047", "Hf 2.531 5.550 2.680", "Zr 2.469 2.019 2.645", "O 1.203 3.716 2.663", "O 3.745 3.920 2.943", "O 0.745 0.808 2.930", "O 3.302 0.090 2.234", "Hf 0.000 0.374 4.747", "Zr -0.025 4.121 4.580", "O 0.819 2.352 5.148", "O 3.343 1.540 4.429", "O 1.255 5.802 4.317", "O 3.791 6.010 4.535"]}, "notes_on_the_results": {"doubts": ["In r²SCAN+rVV10: The cell's two walls aren't alike, so the energy rests on their mean, while the step is one's.", "In PBEsol: The cell's two walls aren't alike, so the energy rests on their mean, while the step is one's."]}, "run_times": ["r²SCAN+rVV10 relaxation of the unit cell in our DFT code, with starts or steps proposed by the learned potential PET-MAD, and its Berry phases (12 atoms): 61 s on 8 vCPUs (AMD EPYC).", "r²SCAN+rVV10 relaxations and elastic bands of a clean wall in our DFT code, with starts or steps proposed by the learned potential PET-MAD and a rough term for long-range fields (180 atoms): 6,603 s on 16 vCPUs (AMD EPYC).", "r²SCAN+rVV10 single points in our DFT code, with a search for lower electronic states (180 atoms): 3,302 s on 16 vCPUs (Intel Xeon).", "LDA relaxation of the unit cell in our DFT code, with starts or steps proposed by the learned potential PET-MAD, and its Berry phases (12 atoms): 61 s on 8 vCPUs (AMD EPYC).", "LDA single points in our DFT code, with a search for lower electronic states (180 atoms): 320 s on 16 vCPUs (AMD EPYC).", "HSE06 relaxation of the unit cell in our DFT code, with starts or steps proposed by the learned potential PET-MAD (12 atoms): 113 s on 8 vCPUs (AMD EPYC 9755).", "HSE06 single points in our DFT code, with a search for lower electronic states (180 atoms): 10,676 s on 60 vCPUs (Intel Xeon).", "r²SCAN relaxation of the unit cell in our DFT code, with starts or steps proposed by the learned potential PET-MAD, and its Berry phases (12 atoms): 75 s on 8 vCPUs (AMD EPYC).", "r²SCAN relaxations and elastic bands of a clean wall in our DFT code, with starts or steps proposed by the learned potential PET-MAD and a rough term for long-range fields (180 atoms): 11,847 s on 16 vCPUs (Intel Xeon).", "r²SCAN single points in our DFT code, with a search for lower electronic states (180 atoms): 1,008 s on 16 vCPUs (AMD EPYC).", "PBEsol relaxation of the unit cell in our DFT code, with starts or steps proposed by the learned potential PET-MAD, and its Berry phases (12 atoms): 74 s on 8 vCPUs (AMD EPYC).", "PBEsol relaxations and elastic bands of a clean wall in our DFT code, with starts or steps proposed by the learned potential PET-MAD and a rough term for long-range fields (180 atoms): 11,780 s on 16 vCPUs (Intel Xeon).", "PBEsol single points in our DFT code, with a search for lower electronic states (180 atoms): 556 s on 16 vCPUs (Intel Xeon)."]}